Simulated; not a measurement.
{"formula": "Mo4Co3", "space_group": "P6/mmm", "property": "relaxed structure and formation energy", "method": {"name": "r²SCAN", "program": "dft", "known_error": "On magnetic metals in our tests, it missed measured formation enthalpies by 0.08 eV per atom and volumes by 2% on average. Its competing phases and elements may have used any of our builds. Put on one zero, their energies agreed within 0.13 meV per atom in nine of ten, but about one magnetic run in fifty ended in another state."}, "notes": ["A learned potential took the relaxation's first steps, and DFT finished it. No distortion of lower symmetry was looked for, except any that an order of spins or orbitals brings, so the crystal may be unstable against one.", "The hull is built from a list of measured and predicted phases of these elements, in the same method. Most of those were relaxed by a learned potential and then loosely by DFT, which in a few left the potential's cell as it was.", "In our tests the cohesive energies of 22 transition metals missed by 0.4 eV per atom on average, and a compound carries its elements' errors in proportion.", "The states at the Fermi level are averaged over about 0.1 eV.", "A label such as Mo1 counts that element's sites, in the structure's order.", "The formation energy is relative to bcc Mo and ferromagnetic fcc Co (lower in r²SCAN than its usual form).", "Our list of phases has no other structure of this formula, so none was compared.", "r²SCAN puts the magnetic metals Cr, Fe and Co too low in energy beside many of their compounds, so one that has been made can seem unstable, most of all where that element is among its competing phases. In our tests, the formation energies of CoSb, Co₂P, Zr₂Co, HfCo₂, FeGe, FeSi and Cr₃Si lay about 0.1 to 0.2 eV per atom above measured ones, but those of Pt's alloys with Cr or Fe (CrPt₃, FePt, FePt₃ and Fe₃Pt) lay about as far below.", "r²SCAN can give a metal moments that are too large, or that the real one lacks, and can choose the wrong order."], "values": {"formation_energy_eV_per_atom": 0.121, "energy_above_hull_meV_per_atom": 121, "cohesive_energy_eV_per_atom": 5.12, "band_gap_eV": 0.0, "states_at_fermi_level_per_eV_per_atom": 0.72, "unenhanced_sommerfeld_coefficient_mJ_per_K2_per_mol_of_atoms": 1.69, "density_g_per_cm3": 9.89, "volume_Å3_per_atom": 13.45, "magnetic_order": "ferromagnetic", "kind_of_order_is_decided_in_this_method": true, "net_moment_μB_per_formula_unit": 4.82, "dimensions_of_bonding": 3, "is_polar": false, "nearest_neighbours_Å": {"Mo–Mo": 2.36, "Co–Co": 2.37}, "neighbours": {"Mo1": "9 Mo (3 at 2.73 and 6 at 2.98 Å) and 6 Co at 2.79 Å", "Mo2": "8 Mo (1 at 2.36, 1 at 2.50 and 6 at 2.98 Å) and 6 Co at 2.68 Å", "Co": "4 Co at 2.37 Å and 8 Mo (4 at 2.68 and 4 at 2.79 Å) [icosahedron]"}, "lowest_mixture_of_other_formulas": [{"formula": "Mo", "share_of_atoms": 0.571}, {"formula": "Co", "share_of_atoms": 0.429}], "energy_above_that_mixture_meV_per_atom": 121}, "structure": {"cell": {"a": 4.731, "c": 4.858}, "sites": [["Mo", "2c", "1/3", "2/3", 0], ["Mo", "2e", 0, 0, 0.2428], ["Co", "3g", 0.5, 0, 0.5]], "relaxed_in": "r²SCAN", "before_relaxation": {"source": "a calculated one from the Alexandria database", "space_group": "P6/mmm", "cell": {"a": 4.762, "c": 4.789}, "sites": [["Mo", "2c", "1/3", "2/3", 0], ["Mo", "2e", 0, 0, 0.2461], ["Co", "3g", 0.5, 0, 0.5]]}}, "notes_on_the_results": {"notes": ["The relaxed crystal is itself among the listed phases, one from Alexandria."]}, "run_times": {"relaxation_and_ground_state": ["The learned potential PET-OMat, first guess at the structure, which DFT may not use (7 atoms): 9 s on 4 vCPUs (Intel Xeon).", "r²SCAN single point, 2 runs (7 atoms, spin-polarised): 10 s (5×5×5 k-mesh) and 17 s (1,210 k-points) on 4 vCPUs.", "r²SCAN relaxation, 2 runs (7 atoms, 8×8×8 k-mesh, 6 steps): 10 s and 18 s (spin-polarised) on 4 vCPUs.", "r²SCAN relaxation (7 atoms, 1,210 k-points, spin-polarised, 5 steps): 12 s on 16 vCPUs (AMD EPYC).", "r²SCAN single point, 12 runs: from 9 s (7 atoms, 800 k-points, spin-polarised, light settings) to 3.4 min (14 atoms, 432 k-points, spin-polarised, light settings) on 4 vCPUs, summing to 14 min.", "r²SCAN single point (7 atoms, 1,080 k-points, spin-polarised): 13 s on 16 vCPUs (AMD EPYC).", "r²SCAN relaxation, 2 runs (7 atoms, spin-polarised): 32 s (8×8×8 k-mesh, 7 steps) and 75 s (1,080 k-points, 4 steps) on 4 vCPUs.", "r²SCAN relaxation (14 atoms, 256 k-points, spin-polarised, 7 steps): 42 s on 16 vCPUs (AMD EPYC).", "r²SCAN single point with band energies (7 atoms, 1,210 k-points, bands at 200 k-points, spin-polarised): 45 s on 4 vCPUs (Intel Xeon Platinum 8488C).", "Together these used 86 vCPU-minutes."]}}